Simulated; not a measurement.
{"material": "Cr(110) on LiF(001) (rock salt structure)", "family": "metal films on oxides and halides", "design": {"metal": "Cr(110)", "substrate": "LiF(001)"}, "interface": "Cr(110) on LiF(001) (rock salt structure)", "metal_structure": "bcc", "model": "A clean film on a clean face, at 0 K. It is strained to a common cell with at least six of its atoms to a layer, and never to a smaller one or a multiple of that, even where the two lattices match, so it usually meets the face at many different sites. The work of adhesion is the work to part them, or twice the metal's surface energy if that is less. The contact angle follows from it by the Young–Dupré equation.", "method": "r²SCAN+rVV10 with PAW at 450 eV, in our DFT code. The learned potential PET-MAD searched for the face's reconstruction and the film's placing, and DFT relaxed the lowest that it found, with the ceramic's lower half held and the film's outer layers rigid. There is no dipole correction. Each material's crystal and surface energy, and an insulator's band edges, were calculated once beforehand, and aren't among this design's timed runs.", "check_against_measurements": {"summary": "The work of adhesion was compared with published wetting, mostly read at second hand (Harding 1970, Ogino 1973, Li 1992, Gladkikh 2015, and others). Nearly all is of liquid drops, whose works were divided by 0.78, the median ratio of the liquids' measured tensions to the calculated surface energies. On 46 pairs, changes were 0.73 J/m² off, against 0.84 for predicting none, but changes of substrate alone were no better than predicting none, and Fe, Co and Ni on silica came out about 1 J/m² too low. So the least change is supported only for a change of metal. A single contact angle, fitted to all pairs, does better, at 0.60. Pairs that reacted in the laboratory were left out, though some are allowed here, such as Ti on MgO. The angle was not scored, and the height and the barrier are unchecked. Three pairs that were found later, on Y₂O₃ and BaTiO₃, were missed by 0.4 to 0.6 J/m², and leave those figures nearly as they are. Only 16 of the listed crystals were compared, so the rest are unchecked, as are films of Sb, Bi and compounds.", "properties": {"work of adhesion": {"bar": "missed, with an error in a change of 0.73 J/m² where at most 0.45 was allowed, and 73% of signs right where 80% were needed", "least_change_taken_as_resolved": "0.8 J/m²"}}, "failed": {"a work of adhesion's change between two substrates": "an error in a change of 0.68 J/m², against a bar of 0.45 and 0.60 for predicting no change"}}, "warnings": ["This method makes chromium far too magnetic, with 2.4 to 2.8 μB inside test films and a lattice constant of 2.945 Å in our DFT code, and 2.7 μB and 2.950 Å for the crystal in VASP, against a measured 0.62 μB and 2.884 Å (as quoted by Harris-Lee et al. 2021, arXiv:2103.02532). Held nonmagnetic, in cells of other strains, its surface energy was a quarter higher, and its work to part about 0.1 J/m² higher on three oxides and 1.0 higher on one nitride. So its values needn't be real chromium's.", "The pair was screened for reactions by a potential with no spin, which can miss this metal's."], "work_of_adhesion_J_per_m2": 0.34, "work_to_part_J_per_m2": 0.34, "work_to_part_before_sides_relax_J_per_m2": 0.57, "work_to_part_by_PET_MAD_J_per_m2": 0.29, "given_back_as_sides_relax_J_per_m2": {"film": 0.1, "ceramic": 0.13}, "contact_angle_degrees": 153, "metal_surface_energy_J_per_m2": 3.13, "ceramic_surface_energy_mean_of_both_faces_J_per_m2": 0.54, "first_layer_above_highest_ceramic_atom_angstrom": 2.49, "first_layer_to_nearest_ceramic_atom": {"Cr–F": {"least_angstrom": 2.08, "mean_angstrom": 3.2, "film_atoms": 12, "film_atoms_near_the_least": 1, "near_means_within_angstrom": 0.35}, "Cr–Li": {"least_angstrom": 3.16, "mean_angstrom": 3.26, "film_atoms": 12, "film_atoms_near_the_least": 12, "near_means_within_angstrom": 0.35}}, "in_the_top_angstrom_of_a_cell_of_the_bare_face": "1 F and 1 Li", "area_angstrom2": 71.0, "film_principal_strains": [0.0118, -0.046], "angle_as_laid_between_film_shortest_in_plane_bond_and_face_shortest_repeat_degrees": 16.7, "k_mesh": [3, 3, 1], "electron_barrier_with_HSE06_edges_eV": 5.87, "ceramic_HSE06_gap_on_its_mesh_eV": 11.8, "barrier_range_over_the_middle_atoms_eV": 0.35, "barrier_definition": "The bulk's HSE06 conduction edge, lined up on the electrostatic potential at the slab's middle atoms, less the slab's r²SCAN+rVV10 Fermi level. The range is the span of those atoms' line-ups. That span is between single sites of a thin, relaxed slab, and isn't the mean's error. In 173 test designs the innermost atoms alone moved the mean by at most about 0.25 eV.", "bulk_HSE06_and_r2SCAN_edges_seconds_on_16_CPUs": 9, "structure_relaxed_by_PET_MAD": {"cell_angstrom": [[-8.428, 0.0, 0.0], [-2.81, -8.428, 0.0], [0.0, 0.0, 27.748]], "elements": ["F", "F", "F", "F", "F", "F", "F", "F", "F", "Li", "Li", "Li", "Li", "Li", "Li", "Li", "Li", "Li", "F", "F", "F", "F", "F", "F", "F", "F", "F", "Li", "Li", "Li", "Li", "Li", "Li", "Li", "Li", "Li", "F", "F", "F", "F", "F", "F", "F", "F", "F", "Li", "Li", "Li", "Li", "Li", "Li", "Li", "Li", "Li", "F", "F", "F", "F", "F", "F", "F", "F", "F", "Li", "Li", "Li", "Li", "Li", "Li", "Li", "Li", "Li", "F", "F", "F", "F", "F", "F", "F", "F", "F", "Li", "Li", "Li", "Li", "Li", "Li", "Li", "Li", "Li", "Cr", "Cr", "Cr", "Cr", "Cr", "Cr", "Cr", "Cr", "Cr", "Cr", "Cr", "Cr", "Cr", "Cr", "Cr", "Cr", "Cr", "Cr", "Cr", "Cr", "Cr", "Cr", "Cr", "Cr", "Cr", "Cr", "Cr", "Cr", "Cr", "Cr", "Cr", "Cr", "Cr", "Cr", "Cr", "Cr", "Cr", "Cr", "Cr", "Cr", "Cr", "Cr", "Cr", "Cr", "Cr", "Cr", "Cr", "Cr"], "positions_angstrom": [[-7.024, -4.212, 5.5], [-7.024, -1.403, 5.5], [-4.215, -4.212, 5.5], [-4.215, -1.403, 5.5], [-7.024, -7.022, 5.5], [-1.405, -4.212, 5.5], [-1.405, -1.403, 5.5], [-4.215, -7.022, 5.5], [-9.834, -7.022, 5.5], [-8.428, -5.616, 5.559], [-8.428, -2.807, 5.559], [-5.619, -5.616, 5.559], [-5.619, -2.807, 5.559], [-8.428, -8.426, 5.559], [-2.809, -5.616, 5.559], [-2.809, -2.807, 5.559], [-5.619, -8.426, 5.559], [-2.809, -8.426, 5.559], [-8.428, -5.617, 7.512], [-8.428, -2.808, 7.512], [-5.619, -5.617, 7.512], [-5.619, -2.808, 7.512], [-8.428, -8.426, 7.512], [-2.809, -5.617, 7.512], [-2.809, -2.808, 7.512], [-5.619, -8.426, 7.512], [-2.809, -8.426, 7.512], [-7.023, -4.212, 7.5], [-7.023, -1.403, 7.5], [-4.214, -4.212, 7.5], [-4.214, -1.403, 7.5], [-7.023, -7.022, 7.5], [-1.404, -4.212, 7.5], [-1.404, -1.403, 7.5], [-4.214, -7.022, 7.5], [-9.833, -7.022, 7.5], [-7.024, -4.214, 9.497], [-7.024, -1.405, 9.497], [-4.214, -4.214, 9.497], [-4.214, -1.405, 9.497], [-7.024, -7.024, 9.497], [-1.405, -4.214, 9.497], [-1.405, -1.405, 9.497], [-4.214, -7.024, 9.497], [-9.833, -7.024, 9.497], [-8.428, -5.619, 9.497], [-8.428, -2.81, 9.497], [-5.619, -5.619, 9.497], [-5.619, -2.81, 9.497], [-5.619, 0.0, 9.497], [-2.81, -5.619, 9.497], [-2.81, -2.81, 9.497], [-2.81, 0.0, 9.497], [0.0, 0.0, 9.497], [-8.396, -5.67, 11.548], [-8.395, -2.796, 11.527], [-5.59, -5.619, 11.593], [-5.613, -2.814, 11.583], [-5.634, -0.021, 11.578], [-2.85, -5.618, 11.57], [-2.842, -2.805, 11.53], [-2.832, 0.065, 11.571], [0.006, 0.006, 11.568], [-7.016, -4.222, 11.49], [-7.03, -1.422, 11.384], [-4.205, -4.195, 11.384], [-4.228, -1.398, 11.49], [-7.03, -7.025, 11.387], [-1.403, -4.213, 11.462], [-1.406, -1.397, 11.471], [-4.214, -7.007, 11.432], [-9.837, -7.036, 11.49], [-6.968, -4.265, 13.492], [-7.13, -1.61, 13.917], [-4.061, -4.006, 13.949], [-4.284, -1.36, 13.538], [-7.005, -7.042, 13.845], [-9.811, -4.228, 13.38], [-1.428, -1.348, 13.409], [-4.267, -6.857, 13.784], [-9.819, -7.109, 13.524], [-8.472, -5.639, 13.507], [-8.458, -2.912, 13.474], [-5.691, -5.626, 13.545], [-5.604, -2.818, 13.566], [-5.6, -0.002, 13.549], [-2.769, -5.577, 13.526], [-2.745, -2.71, 13.481], [-2.803, 0.01, 13.52], [-0.008, -0.031, 13.53], [-10.723, -5.628, 16.406], [-6.977, -7.066, 16.035], [-11.568, -8.519, 16.419], [-7.773, -9.82, 16.253], [-12.53, -11.3, 16.324], [-6.047, -4.324, 16.285], [-3.648, -3.7, 16.084], [-8.31, -4.924, 16.362], [-4.55, -6.47, 16.14], [-9.234, -7.695, 16.281], [-5.531, -9.236, 16.35], [-10.206, -10.408, 16.064], [-4.134, -4.94, 18.163], [-8.761, -6.384, 18.174], [-5.086, -7.731, 18.139], [-9.697, -9.203, 18.169], [-5.988, -10.595, 18.175], [-7.848, -3.541, 18.182], [-10.236, -4.235, 18.2], [-6.405, -5.672, 18.136], [-11.148, -7.062, 18.2], [-7.408, -8.478, 18.158], [-12.032, -9.901, 18.2], [-8.327, -11.284, 18.108], [-10.666, -5.667, 20.166], [-6.92, -7.072, 20.166], [-11.603, -8.477, 20.166], [-7.857, -9.882, 20.166], [-12.54, -11.286, 20.166], [-5.984, -4.263, 20.166], [-3.643, -3.56, 20.166], [-8.325, -4.965, 20.166], [-4.579, -6.37, 20.166], [-9.262, -7.774, 20.166], [-5.516, -9.179, 20.166], [-10.198, -10.584, 20.166], [-4.111, -4.965, 22.248], [-8.794, -6.37, 22.248], [-5.048, -7.774, 22.248], [-9.73, -9.179, 22.248], [-5.984, -10.584, 22.248], [-7.857, -3.56, 22.248], [-10.198, -4.262, 22.248], [-6.452, -5.667, 22.248], [-11.135, -7.072, 22.248], [-7.389, -8.477, 22.248], [-12.071, -9.882, 22.248], [-8.325, -11.286, 22.248]]}, "structure_relaxed_by_DFT": {"cell_angstrom": [[-8.428, 0.0, 0.0], [-2.81, -8.428, 0.0], [0.0, 0.0, 27.748]], "elements": ["F", "F", "F", "F", "F", "F", "F", "F", "F", "Li", "Li", "Li", "Li", "Li", "Li", "Li", "Li", "Li", "F", "F", "F", "F", "F", "F", "F", "F", "F", "Li", "Li", "Li", "Li", "Li", "Li", "Li", "Li", "Li", "F", "F", "F", "F", "F", "F", "F", "F", "F", "Li", "Li", "Li", "Li", "Li", "Li", "Li", "Li", "Li", "F", "F", "F", "F", "F", "F", "F", "F", "F", "Li", "Li", "Li", "Li", "Li", "Li", "Li", "Li", "Li", "F", "F", "F", "F", "F", "F", "F", "F", "F", "Li", "Li", "Li", "Li", "Li", "Li", "Li", "Li", "Li", "Cr", "Cr", "Cr", "Cr", "Cr", "Cr", "Cr", "Cr", "Cr", "Cr", "Cr", "Cr", "Cr", "Cr", "Cr", "Cr", "Cr", "Cr", "Cr", "Cr", "Cr", "Cr", "Cr", "Cr", "Cr", "Cr", "Cr", "Cr", "Cr", "Cr", "Cr", "Cr", "Cr", "Cr", "Cr", "Cr", "Cr", "Cr", "Cr", "Cr", "Cr", "Cr", "Cr", "Cr", "Cr", "Cr", "Cr", "Cr"], "positions_angstrom": [[-7.024, -4.212, 5.5], [-7.024, -1.403, 5.5], [-4.215, -4.212, 5.5], [-4.215, -1.403, 5.5], [-7.024, -7.022, 5.5], [-1.405, -4.212, 5.5], [-1.405, -1.403, 5.5], [-4.215, -7.022, 5.5], [-9.834, -7.022, 5.5], [-8.428, -5.616, 5.559], [-8.428, -2.807, 5.559], [-5.619, -5.616, 5.559], [-5.619, -2.807, 5.559], [-8.428, -8.426, 5.559], [-2.809, -5.616, 5.559], [-2.809, -2.807, 5.559], [-5.619, -8.426, 5.559], [-2.809, -8.426, 5.559], [-8.428, -5.617, 7.512], [-8.428, -2.808, 7.512], [-5.619, -5.617, 7.512], [-5.619, -2.808, 7.512], [-8.428, -8.426, 7.512], [-2.809, -5.617, 7.512], [-2.809, -2.808, 7.512], [-5.619, -8.426, 7.512], [-2.809, -8.426, 7.512], [-7.023, -4.212, 7.5], [-7.023, -1.403, 7.5], [-4.214, -4.212, 7.5], [-4.214, -1.403, 7.5], [-7.023, -7.022, 7.5], [-1.404, -4.212, 7.5], [-1.404, -1.403, 7.5], [-4.214, -7.022, 7.5], [-9.833, -7.022, 7.5], [-7.024, -4.214, 9.497], [-7.024, -1.405, 9.497], [-4.214, -4.214, 9.497], [-4.214, -1.405, 9.497], [-7.024, -7.024, 9.497], [-1.405, -4.214, 9.497], [-1.405, -1.405, 9.497], [-4.214, -7.024, 9.497], [-9.833, -7.024, 9.497], [-8.428, -5.619, 9.497], [-8.428, -2.81, 9.497], [-5.619, -5.619, 9.497], [-5.619, -2.81, 9.497], [-5.619, 0.0, 9.497], [-2.81, -5.619, 9.497], [-2.81, -2.81, 9.497], [-2.81, 0.0, 9.497], [0.0, 0.0, 9.497], [-8.391, -5.649, 11.515], [-8.425, -2.823, 11.465], [-5.623, -5.623, 11.53], [-5.596, -2.832, 11.491], [-5.587, 0.027, 11.498], [-2.826, -5.594, 11.498], [-2.829, -2.809, 11.485], [-2.838, 0.04, 11.51], [-0.002, 0.016, 11.466], [-7.018, -4.211, 11.503], [-7.028, -1.41, 11.485], [-4.208, -4.2, 11.438], [-4.217, -1.401, 11.498], [-7.022, -7.02, 11.388], [-1.403, -4.205, 11.485], [-1.397, -1.404, 11.471], [-4.209, -7.014, 11.493], [-9.83, -7.025, 11.491], [-6.992, -4.244, 13.466], [-7.031, -1.429, 13.394], [-4.176, -4.137, 13.767], [-4.23, -1.379, 13.454], [-7.022, -7.054, 14.033], [-9.828, -4.197, 13.423], [-1.4, -1.387, 13.402], [-4.237, -6.986, 13.461], [-9.813, -7.032, 13.433], [-8.473, -5.579, 13.496], [-8.434, -2.803, 13.449], [-5.575, -5.578, 13.547], [-5.639, -2.79, 13.474], [-5.676, -0.062, 13.484], [-2.784, -5.621, 13.488], [-2.782, -2.761, 13.463], [-2.758, -0.024, 13.488], [0.008, 0.002, 13.445], [-10.816, -5.795, 16.619], [-7.074, -7.152, 16.108], [-11.748, -8.601, 16.613], [-7.988, -9.976, 16.539], [-12.695, -11.399, 16.58], [-6.162, -4.378, 16.538], [-3.814, -3.727, 16.369], [-8.485, -5.067, 16.609], [-4.737, -6.503, 16.553], [-9.396, -7.873, 16.577], [-5.665, -9.294, 16.57], [-10.333, -10.674, 16.583], [-4.272, -5.076, 18.642], [-8.914, -6.491, 18.649], [-5.22, -7.875, 18.638], [-9.862, -9.289, 18.664], [-6.141, -10.702, 18.642], [-8.001, -3.667, 18.665], [-10.368, -4.365, 18.654], [-6.598, -5.786, 18.638], [-11.284, -7.185, 18.674], [-7.53, -8.58, 18.636], [-12.222, -9.995, 18.67], [-8.457, -11.404, 18.634], [-10.814, -5.778, 20.764], [-7.068, -7.182, 20.764], [-11.75, -8.587, 20.764], [-8.004, -9.992, 20.764], [-12.686, -11.396, 20.764], [-6.131, -4.373, 20.764], [-3.79, -3.67, 20.764], [-8.472, -5.075, 20.764], [-4.726, -6.48, 20.764], [-9.409, -7.885, 20.764], [-5.663, -9.289, 20.764], [-10.345, -10.694, 20.764], [-4.258, -5.075, 22.846], [-8.94, -6.48, 22.846], [-5.194, -7.885, 22.846], [-9.877, -9.289, 22.846], [-6.131, -10.694, 22.846], [-8.004, -3.67, 22.846], [-10.345, -4.373, 22.846], [-6.599, -5.778, 22.846], [-11.282, -7.182, 22.846], [-7.536, -8.587, 22.846], [-12.218, -9.992, 22.846], [-8.472, -11.396, 22.846]]}, "notes_on_the_results": {"warnings": ["The ceramic's top, from which the height is taken, is at its highest F, and 0.55 Å above the bare face's. Of the atoms in its outer 1 Å, 2 of 9 F have risen by 0.28 to 0.55 Å and 1 of 9 Li has risen by 0.12 Å. The rest have kept their heights within 0.1 Å."]}, "run_times": ["search of a film's placings with PET-MAD (138 atoms): 101 s on 16 vCPUs (AMD EPYC).", "r²SCAN+rVV10 relaxation of a slab in our DFT code (138 atoms): 1,258 s on 60 vCPUs (AMD EPYC).", "r²SCAN+rVV10 relaxation of a slab in our DFT code, 4 runs (48 to 90 atoms): 25 to 206 s each on 16 vCPUs (AMD EPYC).", "r²SCAN+rVV10 levels of a slab in our DFT code (138 atoms): 125 s on 60 vCPUs (Intel Xeon)."]}